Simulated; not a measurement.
{"formula": "Li3PS4", "space_group": "Pmn2_1", "property": "electric field gradients and quadrupole couplings", "method": {"name": "r²SCAN", "program": "dft", "known_error": "In our tests on 74 crystals, 83 quadrupole couplings of various elements lay typically 10% from the measured ones, and within 25% four times in five, though small ones can be far off."}, "notes": ["The gradients are for atoms at rest. Vzz is the tensor's principal value of largest size. A coupling is the size of eQVzz/h, for the isotope's tabulated quadrupole moment Q (Stone, IAEA, INDC(NDS)-0833, 2021). A site's number counts its element's sites in the structure's order.", "The remaining notes are on the crystal's structure and ground state.", "The gap in r²SCAN is typically 20 to 30% too narrow, by our tests."], "values": {"sites": {"Li1": {"Vzz_1e21_V_per_m2": 0.066, "asymmetry": 0.35, "Vzz_axis": "at 56° to its shortest bond (to S)", "isotope": "7Li", "quadrupole_coupling_size_MHz": 0.064, "highest_NQR_line_MHz": 0.032}, "Li2": {"Vzz_1e21_V_per_m2": -0.042, "asymmetry": 0.7, "Vzz_axis": "at 72° to its shortest bond (to S)", "isotope": "7Li", "quadrupole_coupling_size_MHz": 0.041, "highest_NQR_line_MHz": 0.022}, "P": {"Vzz_1e21_V_per_m2": -0.183, "asymmetry": 0.47}, "S1": {"Vzz_1e21_V_per_m2": 20.1, "asymmetry": 0.11, "isotope": "33S", "quadrupole_coupling_size_MHz": 33.7, "highest_NQR_line_MHz": 16.9}, "S2": {"Vzz_1e21_V_per_m2": 20.4, "asymmetry": 0.07, "isotope": "33S", "quadrupole_coupling_size_MHz": 34.2, "highest_NQR_line_MHz": 17.1}, "S3": {"Vzz_1e21_V_per_m2": 20.0, "asymmetry": 0.03, "isotope": "33S", "quadrupole_coupling_size_MHz": 33.6, "highest_NQR_line_MHz": 16.8}}}, "structure": {"cell": {"a": 7.732, "b": 6.578, "c": 6.188}, "sites": [["Li", "2a", 0, 0.1467, 0], ["Li", "4b", 0.2435, 0.3162, 0.4904], ["P", "2a", 0, 0.8181, 0.4898], ["S", "2a", 0, 0.1117, 0.6001], ["S", "2a", 0, 0.8096, 0.1583], ["S", "4b", 0.2177, 0.6727, 0.5993]], "relaxed_in": "r²SCAN", "starting_structure": "a calculated one from the Materials Cloud three-dimensional crystals database, as copied in the data set Massive Atomic Diversity"}, "ground_state": {"method": "r²SCAN", "program": "dft", "energy_above_hull_meV_per_atom": 0, "magnetic_order": "none"}, "run_times": {"this_property": ["r²SCAN single point with electric field gradients (16 atoms, 120 k-points): 15 s on 4 vCPUs (AMD EPYC)."]}}